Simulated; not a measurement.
{"formula": "CsBi2Br7", "space_group": "P-1", "property": "large polarons", "method": {"name": "r²SCAN+rVV10, by Fröhlich's model and Feynman's solution of it, from the band masses, the Born charges and the vibrations at Γ, with the response to a field in r²SCAN", "program": "dft", "known_error": "In our tests on six simple semiconductors and halides, the electrons' coupling lay within 20% of the value that follows from measurements in five (listed by Devreese, arXiv:cond-mat/0004497) and was half of it in CuCl (whose measured phonon we took from memory), and holes, edges of d or f bands and compounds of Pb, Bi or Po weren't tested."}, "notes": ["Spin–orbit coupling is left out. Where an edge is made of the levels of Bi or Br, other than s levels, it can change that carrier's mass severalfold, and the other values change with the mass.", "Masses are in electron masses, at the polar phonons' energy from each band edge, and α is the Fröhlich coupling. The model leaves out short-range forces, which can trap a carrier whatever its α.", "Here k is in the reciprocal vectors of the cell that is given.", "The remaining notes are on the crystal's structure and ground state.", "Without spin–orbit coupling, the gap in r²SCAN+rVV10 of a compound of Pb, Bi or Po can be far wider than the real one, as it is in PbTe and Bi₂Te₃.", "With spin–orbit coupling a gap in r²SCAN+rVV10 is usually too narrow, so it needn't be nearer the real one than the gap without."], "values": {"electron_frohlich_coupling": null, "electron_polaron_binding_meV": null, "electron_polaron_mass_m_e": null, "hole_frohlich_coupling": null, "hole_polaron_binding_meV": null, "hole_polaron_mass_m_e": null, "mean_longitudinal_polar_phonon_meV": 17}, "structure": {"cell": {"a": 7.518, "b": 9.559, "c": 10.575, "alpha": 76.04, "beta": 83.9, "gamma": 76.41}, "sites": [["Cs", "2i", 0.1105, 0.1377, 0.1863], ["Bi", "2i", 0.1928, 0.2946, 0.5593], ["Bi", "2i", 0.3723, 0.6404, 0.1254], ["Br", "2i", -0.0054, 0.7655, 0.1735], ["Br", "2i", 0.1309, 0.6245, 0.5717], ["Br", "2i", 0.2299, 0.0118, 0.5526], ["Br", "2i", 0.2514, 0.4861, 0.9504], ["Br", "2i", 0.3666, 0.8794, 0.9295], ["Br", "2i", 0.3981, 0.3423, 0.3247], ["Br", "2i", 0.461, 0.7919, 0.2992]], "relaxed_in": "r²SCAN+rVV10", "starting_structure": "a calculated one from the Materials Project"}, "ground_state": {"method": "r²SCAN+rVV10", "program": "dft", "energy_above_hull_meV_per_atom": 0, "magnetic_order": "none"}, "notes_on_the_results": {"notes": ["ε∞ is 4.32 and ε₀ is 11.4, and 1/ε∞ − 1/ε₀, as a mean over directions, is 0.142. The longitudinal polar modes that screen most lie between 8 and 24 meV.", "Electrons, at Γ: the conductivity mass is 1.1, and α uses ⟨√m⟩² = 1.4. Summed over the polar modes, α is 4.77, and with a mean phonon of 17 meV the length √(ħ/2mω) is 12.5 Å. The polaron is bound by 89.1 meV, and its mass is 15. With the band's anisotropy, the coupling is taken to add to the polaron's mass as α = 6.94 would in a round band. By direction and band, the masses run from about 0.55 to 8.2 or more, so one mass stands for them only roughly. The polaron's mass is unsure, since at so strong a coupling it rises steeply with any error in α, and the carrier may trap itself. None of these numbers for the electrons counts as a value, since in r²SCAN+rVV10 another valley at the zone-boundary point k = (0.5, 0.5, 0), or a flat stretch of the band, lies within 0.05 eV of their edge, and the model leaves that out.", "Holes, at the zone-boundary point k = (0, 0, 0.5): the conductivity mass is 2.6, and α uses ⟨√m⟩² = 2.9. Summed over the polar modes, α is 6.97, and with a mean phonon of 17 meV the length √(ħ/2mω) is 8.7 Å. The polaron is bound by 141 meV, and its mass is 83. With the band's anisotropy, the coupling is taken to add to the polaron's mass as α = 8.01 would in a round band. By direction and band, the masses run from about 1.5 to 5.6 or more, so one mass stands for them only roughly. The polaron's binding and mass are unsure, since so strongly coupled a carrier may well trap itself and hop, which a large polaron's model doesn't describe. None of these numbers for the holes counts as a value, since in r²SCAN+rVV10 another valley at the zone-boundary point k = (0, 0.5, 0.5), or a flat stretch of the band, lies within 0.05 eV of their edge, and the model leaves that out."]}, "run_times": {"this_property": ["r²SCAN+rVV10 finite-difference Γ-point phonons with their ground state (20 atoms, 12 k-points): 3.1 min on 16 vCPUs (AMD EPYC).", "r²SCAN DFPT permittivity and Born charges with their ground state (20 atoms, 12 k-points, further k-points of its own for the field's response): 32 s on 16 vCPUs (AMD EPYC).", "r²SCAN+rVV10 single point with band energies, 7 runs (20 atoms, 12 k-points): from 7 s (bands at 22 k-points) to 41 s (bands at 189 k-points) on 16 vCPUs, summing to 2.2 min.", "Together these used 93 vCPU-minutes."]}}